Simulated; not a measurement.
{"formula": "Bi16O25", "space_group": "I-42m", "property": "piezoelectric response", "method": {"name": "PBEsol, from the Berry phases and stresses of strained cells, the Born charges and the vibrations at Γ, at 0 K", "program": "dft", "known_error": "In our tests of r²SCAN on three crystals like wurtzite, d₃₃ was 2 to 20% from the measured one, and a soft crystal's coefficients, or those whose electrons' and atoms' parts largely cancel, can be much further off; none of those tests was on a magnet or was in PBEsol."}, "notes": ["The values leave out spin–orbit coupling.", "The remaining notes are on the crystal's structure and ground state.", "Where the moments lie on non-metals, the gap in r²SCAN can be far narrower than a hybrid functional's.", "r²SCAN can choose the wrong magnetic order, or give one to a crystal that really has none."], "caution": "The crystal's structure or ground state is in some doubt; see the notes after the results.", "structure": {"cell": {"a": 11.036, "c": 11.213}, "sites": [["Bi", "8i", 0.124, 0.124, 0.3741], ["Bi", "8i", 0.1313, 0.1313, 0.8849], ["Bi", "16j", 0.1287, 0.371, 0.6296], ["O", "2a", 0, 0, 0], ["O", "8f", 0.2968, 0, 0], ["O", "8g", 0.3009, 0, 0.5], ["O", "8i", 0.2444, 0.2444, 0.2941], ["O", "8i", 0.2465, 0.2465, 0.5483], ["O", "16j", 0.0017, 0.1992, 0.7547]], "relaxed_in": "r²SCAN", "starting_structure": "a calculated one from the Materials Project"}, "values": {"largest_longitudinal_e_C_per_m2": null, "largest_longitudinal_d_pC_per_N": null, "largest_shear_d_pC_per_N": null, "size_of_hydrostatic_d_pC_per_N": null, "largest_longitudinal_g_mV_m_per_N": null, "largest_thickness_coupling_k2_percent": null, "largest_shear_thickness_coupling_k2_percent": null, "largest_clamped_film_e31f_C_per_m2": null, "largest_harvesting_figure_GPa": null, "e_C_per_m2": null, "d_pC_per_N": null}, "ground_state": {"method": "r²SCAN", "program": "dft", "energy_above_hull_meV_per_atom": 45, "magnetic_order": "ferromagnetic"}, "notes_on_the_results": {"notes": ["No reliable coefficients were found. In r²SCAN the gap is under 0.3 eV, so the crystal was relaxed again in PBEsol. These results are for that crystal, and the structure that is given is the one from which it began. The new cell is 2.8% smaller, and its gap on the k-mesh is 0.11 eV. A vibration at Γ is imaginary, at 261i cm⁻¹, so in PBEsol the crystal would distort, unless zero-point motion or heat holds it. The response to a strain is given only at a minimum. That vibration's kinetic energy is 97% O. Moving the atoms along the vibration at 261i cm⁻¹ would lower the space group to Cm or C2, or further, depending on how its components are combined.", "Its numbers would have been too unsure to count in any case. In PBEsol the gap is only 0.10 eV, just under our limit of 0.1 eV, below which the response to a field may not be converged.", "The remaining notes are on the crystal's structure and ground state.", "The ground state's band edges weren't searched for again with spin–orbit coupling, so its gap with that may be too wide."]}, "run_times": {"this_property": ["PBEsol single point (41 atoms, 16 k-points, spin-polarised): 32 s on 4 vCPUs (AMD EPYC).", "PBEsol single point (41 atoms, 4×4×4 k-mesh, spin-polarised): 22 s on 16 vCPUs (AMD EPYC).", "PBEsol relaxation, 2 runs (41 atoms, spin-polarised): 34 s (4×4×4 k-mesh, 2 steps) and 44 s (3×3×3 k-mesh, 8 steps) on 16 vCPUs (AMD EPYC).", "PBEsol single point with band energies, 2 runs (41 atoms, 4×4×4 k-mesh, spin-polarised): 27 s (bands at 15 k-points) and 52 s (bands at 37 k-points) on 16 vCPUs (AMD EPYC).", "PBEsol DFPT Γ-point phonons, permittivity and Born charges with their ground state (41 atoms, 4×4×4 k-mesh, 8×8×8 k-mesh for the field's response in a reduced basis, spin-polarised): 2.2 h on 32 vCPUs (Intel Xeon).", "PBEsol DFPT permittivity and Born charges with their ground state (41 atoms, 256 k-points, further k-points of its own for the field's response, spin-polarised): 11 min on 16 vCPUs (AMD EPYC).", "Together these used 75 vCPU-hours."]}}